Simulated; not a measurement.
{"formula": "PdS", "space_group": "P4_2/m", "property": "barrier to an ion's migration", "of": {"ion": "Pd", "charge": 2, "mechanism": "interstitial", "path": "the easiest that leads in all three directions"}, "method": {"name": "r²SCAN in a supercell, on paths from nudged elastic bands in the learned potential PET-MAD", "program": "The DFT code, with UPET 0.3.1 and ASE 3.30 for the paths", "known_error": "For insulators' own interstitials we have compared only four barriers with measurements, and plain r²SCAN was 0.2 to 0.4 eV too low for F in three fluorites, and 0.06 for Ag in AgBr."}, "notes": ["The barrier is the least energy, above the lowest form of one isolated interstitial, at which the hops that were found join into one network in three directions. The energy to make the interstitial, its binding to other defects, and zero-point motion are left out.", "The potential's own figures, the hops' lengths and the size corrections come from structures that the learned potential PET-MAD relaxed and DFT didn't. The potential was trained on r²SCAN, and has no notion of charge.", "Each energy has its own size correction, for the strain between the defect and its periodic copies, which the potential finds in a cell of 256 atoms.", "The limiting hop is that of DFT's path, and needn't be the one that sets the potential's own barrier.", "For such a defect a potential can be much farther from DFT than for a simple ion in a salt.", "An element's sites are numbered in the order in which the structure lists them.", "The search follows a limited number of forms and hops, and can miss a lower path.", "Fixed settings of the search for hops, unless a run says otherwise: BFGS relaxes the defect's forms to 0.015 eV/Å or for 150 steps, whichever comes first. Each hop is first relaxed halfway along, in up to 5 of the roomiest ways past the atoms in between. Only hops that may bear on a barrier, and a few more, get a band, by one of those ways. Another way gets one only if its middle lies below that band's top, so a lower way can be missed. A band starts with 5 to 9 images between its ends, and has springs of 1 eV/Å² and the improved tangent. FIRE moves it to 0.3 eV/Å or for 25 steps, and then, with its top image climbing and looser limits for the others, to 0.04 eV/Å or for 80 steps. A band that passes a resting place is split there. A top image that hasn't settled is then moved on its own, by BFGS. A hop is given up if its ends relax to other places, if over 0.12 eV/Å is left on its top image, or if an atom jumps over 2.2 Å between images. In a larger cell BFGS relaxes each form and saddle to 0.01 eV/Å or for 110 steps, with a saddle kept from moving along its band. Any band still running 120 minutes into the search is stopped, and so is any relaxation at 180 minutes.", "Fixed settings of DFT's correction of a hop: it takes up to 10 quasi-Newton steps, which start from the potential's force constants and move no atom over 0.2 Å. They end once the next is predicted to change the energy by under 0.02 eV, or 0.06 after the last that is allowed, and that change is added. A saddle whose first forces reach 0.15 eV/Å (rms) is also tested by a step off it, if any step is left."], "caution": "The crystal's structure or ground state is in some doubt; see the notes after the results.", "values": {"barrier_in_all_three_directions_eV": 0.79, "hops_calculated_in_DFT": [{"between": "form A and form A", "atoms_move_by_Å": [2.15, 2.15], "saddle_above_the_lowest_form_eV": 0.63}, {"between": "form A and form D", "atoms_move_by_Å": [2.09, 1.36], "saddle_above_the_lowest_form_eV": 0.74}, {"between": "form B and form D", "atoms_move_by_Å": [1.23, 1.0], "saddle_above_the_lowest_form_eV": 0.79}], "neighbours_of_the_ion_that_moves_farthest": {"at_the_limiting_saddle": "2 S at 2.32 Å and 2 Pd at 2.65 to 2.79 Å", "nearest_other_atom_there": "S at 2.71 Å", "nearest_S_there_had_they_not_moved": "2.14 to 2.26 Å", "nearest_S_when_it_is_on_its_lattice_site": "4 at 2.36 Å"}, "size_correction_in_the_barrier_eV": -0.03, "by_the_learned_potential_alone": {"barrier_in_all_three_directions_eV": 0.74, "energies_along_the_limiting_hop_without_size_correction_eV": [0.23, 0.25, 0.3, 0.45, 0.59, 0.63, 0.61], "limiting_hop_bows_by_Å": 0.0}}, "structure": {"cell": {"a": 6.474, "c": 6.636}, "sites": [["Pd", "2c", 0, 0.5, 0], ["Pd", "2e", 0, 0, 0.25], ["Pd", "4j", 0.4681, 0.2573, 0], ["S", "8k", 0.193, 0.3079, 0.2287]], "relaxed_in": "r²SCAN", "starting_structure": "a measured one from the Crystallography Open Database"}, "ground_state": {"method": "r²SCAN", "program": "dft", "energy_above_hull_meV_per_atom": 0, "magnetic_order": "none"}, "notes_on_the_results": {"notes": ["The supercell has 64 atoms and repeats every 11.3 Å, with the crystal's lattice held. The interstitial is made by adding Pd²⁺, against a uniform background charge, so no polaron goes with it. The crystal's gap is too narrow to tell whether the interstitial keeps that charge, or passes some of it to the bands.", "As the potential relaxes it, without DFT, the interstitial can rest in several forms. Form A is at (0.10, 0.18, 0.50), with 2 S at 2.24 Å and 5 Pd at 2.52 to 2.88 Å. Form B, which is 0.21 eV higher, is at (0.50, 0.50, 0.25), with 4 S at 2.40 Å and 4 Pd at 2.61 Å. Form C, which is 0.22 eV higher, is a pair of Pd atoms 2.59 Å apart, in place of one on a site of Pd1. Form D, which is 0.57 eV higher, is a pair of Pd atoms 2.59 Å apart, in place of one on a site of Pd3.", "The supercell's net moment is 0.0 μB with the interstitial at rest, and 1.4 at the saddle. Each was started from one pattern of spins, and other states of the spins or orbitals, which weren't searched, could shift the barrier.", "On the potential's interstitial and saddle, r²SCAN found forces of 0.12 eV/Å (rms). Relaxing them in r²SCAN moved atoms by up to 0.18 Å. That took 2 steps for the interstitial and 1 step for the saddle.", "Of 29 candidate hops, the potential has a finished band for 16. With no correction for the cell's size, it has the limiting hop's top at 0.63 eV. The lowest hops that this calculation left to the potential are one from form D to form D, in which the interstitial only turns in place, 2 atoms moving by 1.78 and 1.33 Å, with its top at 0.75 eV; one from form C to form D, in which 3 atoms move together, by 2.02, 1.29 and 1.23 Å, at 0.94 eV; one from form B to form C, in which 2 atoms move together, by 2.59 and 1.29 Å, at 1.00 eV. Those with no finished band include one from form B to form D, in which 2 atoms move, by 2.62 and 1.23 Å, whose roughly relaxed middle lies at 0.79 eV.", "The easiest path, which crosses the crystal along c, takes 0.63 eV, by a calculation that rests partly on structures which only the potential relaxed.", "In the supercell the potential has 0.69 eV for the saddle that limits its own easiest path, and on the same structures, with no atom moved, a second potential, PET-OMat, has 0.65 eV.", "The remaining notes are on the crystal's structure and ground state.", "In r²SCAN, a gap as narrow as this crystal's is often half the real one, or less."]}, "run_times": {"this_property": ["The learned potential PET-MAD, relaxations and nudged elastic bands for an interstitial's hops, then single points of the smaller cell in PET-OMat (65 atoms, at least 16 paths, minima and saddles relaxed again with 257 atoms): 36 min on 16 vCPUs (AMD EPYC).", "The learned potential PET-MAD, finite-difference Hessian to precondition DFT's steps, 4 runs (65 atoms): 45 to 57 s each on 4 vCPUs (AMD EPYC), summing to 3.5 min.", "r²SCAN single point, 13 runs (65 atoms, 4 k-points, spin-polarised, charged cell): 27 to 43 s each on 16 vCPUs (AMD EPYC), summing to 7.2 min.", "Together these used 12 vCPU-hours."]}}